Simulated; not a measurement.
{"formula": "Sc2Co2Sn", "space_group": "Immm", "property": "Bader charges", "method": {"name": "r²SCAN, with Bader's analysis of the density", "program": "our DFT code", "known_error": "In our tests on over 100 crystals, our DFT code's and VASP's mean charges of an element differed by 0.01 e in the median, and by about 0.3 e at most, in perchlorates, where our DFT code's match a calculation with all the electrons."}, "notes": ["A Bader charge is not an oxidation state: in a salt it's usually smaller, and in an alloy it also counts how the atoms share the space.", "Our own script averages the atoms' charges, and gives any maximum of the density on a bond between two like atoms of a non-metal or metalloid to those atoms.", "Electrons between the atoms, as in an electride, count as an atom's unless the density has a maximum there.", "The values leave out spin–orbit coupling.", "The remaining notes are on the crystal's structure and ground state.", "r²SCAN puts the magnetic metals Cr, Fe and Co too low in energy beside many of their compounds, so one that has been made can seem unstable, most of all where that element is among its competing phases.", "r²SCAN can give a metal moments that are too large, or that the real one lacks, and can choose the wrong order."], "structure": {"cell": {"a": 4.201, "b": 5.28, "c": 7.782}, "sites": [["Sc", "4i", 0, 0, 0.2938], ["Co", "4g", 0, 0.2922, 0], ["Sn", "2b", 0, 0.5, 0.5]], "relaxed_in": "r²SCAN", "starting_structure": "a calculated one from the Alexandria database"}, "values": {"mean_charges_e": {"Sc": 1.5, "Co": -1.09, "Sn": -0.83}, "mean_basin_volumes_Å3": {"Sc": 11.6, "Co": 19.0, "Sn": 25.2}}, "ground_state": {"method": "r²SCAN", "program": "our DFT code", "energy_above_hull_meV_per_atom": 81, "magnetic_order": "ferromagnetic"}, "run_times": {"this_property": ["Our DFT code, r²SCAN single point with Bader charges (5 atoms, 1,440 k-points, spin-polarised): 30 s on 16 vCPUs (AMD EPYC)."]}}